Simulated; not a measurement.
{"step": "CHCHCHCHC* → CHCHCHC* + CH*", "face": "Pt(111)", "about": "Part of a network of reactions for the thermal atomic layer deposition of Pt on itself. The slab was cut from the crystal at rev-vdW-DF2's lattice (a = 3.954 Å), and is 6.8 Å thick, with its lowest 50% of atoms held. In rev-vdW-DF2's tests of this slab with Cl, CO and an adatom, a finer k-mesh than the energies' moved an energy of adsorption by up to 0.02 eV (1.5%), a wider cell (where the site was the same) by 0.03 eV (1.7%), and more held layers by 0.04 eV (2.7%), where the percentages are of those energies' mean size.", "method": "Plane-wave PAW DFT in our DFT code. rev-vdW-DF2 made the structures and vibrations, from starts that learned potentials proposed, and r²SCAN+rVV10, optB88-vdW and RPBE are single points on those structures. optB88-vdW is close kin to rev-vdW-DF2, so their agreement shows little, and RPBE has no dispersion, so it binds large fragments too weakly. A star marks what is adsorbed. Each fragment is alone in its cell on a clean face, where a film that grows is crowded and rough. Energies are electronic, with no zero-point energy unless they say so. The slab is Pt76, with its lowest 38 atoms held, in a cell of 1.29 nm² by 25 Å, with a dipole correction. Its k-mesh is 2×2 shifted for structures and 3×3 shifted for energies, which are extrapolated from a Gaussian smearing of 0.2 eV. Each energy had a search for lower electronic states. rev-vdW-DF2's also tested for a magnet, and the other methods have spin only where it found one. Wavenumbers are with the slab held still, so by the reduced mass the stretch of a bond to one of its atoms is too low, by up to about half where that atom is much the lighter. Reactants and products are each at their lowest found, and apart, from runs that aren't among those timed here. Atoms count as bonded within 1.22 times the sum of their covalent radii plus 0.1 Å, and hollows of different stacking aren't told apart.", "search": "The learned potential PET-MAD began 18 scans and 40 guesses with the bonds half made, and refined the lowest, which it also tried at 24 other places. Another learned potential climbed from 32 copies of the lowest tops. DFT tried 2 of the lowest paths, and a lower one may exist. Moves between sites and conformers are taken to be faster than the step. One calculator jumped between all these structures, which is the likely cause of any warning on its trajectory's energy.", "known_errors": ["Against 15 barriers of small molecules on Ru, Rh, Ir and NiAl, derived from measurements (three are those of functionals that match molecular beams, one of them RPBE), the mean absolute error was 0.41 eV (46% of the mean size) in rev-vdW-DF2, 0.50 (55%) in r²SCAN+rVV10, 0.35 (39%) in optB88-vdW and 0.16 (18%) in RPBE. On average rev-vdW-DF2 put the 7 from the gas 0.56 eV (77%) too low, the 5 splittings on the surface 0.29 eV (31%) too low and the 3 recombinations 0.28 eV (22%) too high. In rev-vdW-DF2, 29 differences between them of over 0.2 eV (0.87 on average) were 58% off, and 86% had the right sign. So rev-vdW-DF2 missed our pass mark (0.2 eV and 25%, with differences under 50% off and 85% right in sign). RPBE met it. Trends between faces are barely tested. No measured case had a halogen, a precursor or a large ligand, or was on Mo or a silicide.", "A random 162 steps were searched again on PET-MAD alone, about three times as hard and from another seed. In rev-vdW-DF2 its top was over 0.1 eV lower (about 14% of a typical barrier) in 24, and that much higher in 11. Only 10 of the lower ones were converged saddles that lead to the products, and those were at most 0.5 eV lower.", "As a test of the program alone, VASP made r²SCAN+rVV10 single points on the same structures for 1099 steps of smaller fragments without spin. Its barriers differed from our DFT code's by a mean 0.004 eV (0.6% of their mean size), and by at most 0.03."], "outcome": "The top is a saddle that was converged on DFT's forces, with a negative curvature along its mode. DFT relaxations from its two sides gave the structures before and after it. Those could stop at 0.05 eV/Å, so either may be a shelf and no true minimum.", "top_above_the_reactants_eV": {"rev-vdW-DF2": 1.28, "r²SCAN+rVV10": 1.32, "optB88-vdW": 1.27, "RPBE": 1.2, "range": "0.12 eV, 9% of their mean size (0.05 eV without RPBE)"}, "reaction_energy_eV": {"rev-vdW-DF2": 0.06, "r²SCAN+rVV10": 0.03, "optB88-vdW": -0.03, "RPBE": -0.15, "range": "0.21 eV, of values near zero (0.09 eV without RPBE)", "signs": "differ, but only by RPBE's"}, "rates": {"about": "By transition-state theory, at kT/h over the highest in free energy of the top and the two sides, with no tunnelling, diffusion or count of equivalent paths. Where two fragments meet, a constant is per site, and is to be multiplied by both coverages. The adsorbate's atoms vibrate harmonically on a rigid slab, with imaginary modes and those under 50 cm⁻¹ raised to that, which understates the entropy of what is loosely bound.", "°C": [200, 300, 400], "forward": {"rev-vdW-DF2_zero_point_change_to_the_top_eV": -0.08, "rev-vdW-DF2_prefactor_over_the_top_at_300_°C_per_s": "1.3e+13", "log10_rate_constant_per_s": {"rev-vdW-DF2": [0.3, 2.6, 4.2], "r²SCAN+rVV10": [-0.2, 2.2, 3.9], "optB88-vdW": [0.4, 2.7, 4.3], "RPBE": [1.2, 3.3, 4.9], "range": [1.4, 1.1, 1.0], "range_without_RPBE": [0.6, 0.5, 0.4]}}, "backward": {"rev-vdW-DF2_zero_point_change_to_the_top_eV": -0.01, "rev-vdW-DF2_prefactor_over_the_top_at_300_°C_per_s": "4.3e+12", "log10_rate_constant_per_s": {"rev-vdW-DF2": [-0.3, 2.0, 3.6], "r²SCAN+rVV10": [-1.1, 1.3, 3.0], "optB88-vdW": [-1.1, 1.3, 3.0], "RPBE": [-1.7, 0.9, 2.6], "range": [1.4, 1.1, 1.0], "range_without_RPBE": [0.8, 0.7, 0.6]}}}, "in_rev-vdW-DF2": {"apart": {"CHCHCHCHC*": "C to 3 Pt; C to 1 Pt (×3); C to 2 Pt", "CH*": "C to 3 Pt", "CHCHCHC*": "C to 3 Pt; C to 1 Pt (×2)"}, "along_the_path": {"before": {"eV_against_the_top_on_the_structures_mesh": -1.27, "parting_C6–C8_Å": 1.46, "bonded": "C to 3 Pt; C to 1 Pt (×3); C to 2 Pt"}, "top": {"eV_against_the_top_on_the_structures_mesh": 0.0, "parting_C6–C8_Å": 1.96, "bonded": "C to 3 Pt (×2); C to 1 Pt (×2)"}, "after": {"eV_against_the_top_on_the_structures_mesh": -0.38, "parting_C6–C8_Å": 2.65, "bonded": "C to 3 Pt (×2); C to 1 Pt (×2)"}}, "at_the_top": {"bonds_to_the_slab_Å": {"C1–Pt(s)": [1.97, 1.99, 2.09], "C2–Pt(s)": [2.25], "C6–Pt(s)": [2.04], "C8–Pt(s)": [2.01, 2.02, 2.14]}, "own_bonds_Å": {"C1–C2": 1.43, "C2–H3": 1.09, "C2–C4": 1.44, "C4–H5": 1.1, "C4–C6": 1.38, "C6–H7": 1.09, "C8–H9": 1.1}, "bader_charge_e": -0.3, "bader_charges_e": {"C1": -0.24, "C2": -0.03, "H3": 0.07, "C4": 0.01, "H5": 0.05, "C6": -0.09, "H7": 0.07, "C8": -0.26, "H9": 0.12}, "work_function_eV": {"clean": 5.95, "with_it": 5.06}, "d_band_centre_of_the_bonded_atoms_when_clean_eV": -2.18, "largest_move_of_a_slab_atom_Å": 0.25, "wavenumbers_cm-1": "396i 194 228 305 345 383 429 480 512 527 601 697 722 785 871 905 949 969 1133 1178 1252 1344 1448 2975 3028 3047 3061", "structure_Å": "C1 0.00 0.00 1.13; C2 -0.64 0.78 2.15; H3 0.00 1.48 2.70; C4 -1.90 0.44 2.76; H5 -2.05 0.81 3.79; C6 -2.93 -0.28 2.20; H7 -3.79 -0.53 2.82; C8 -2.29 -1.89 1.30; H9 -2.27 -2.34 2.30; Pt(s) -0.64 -1.63 0.18; Pt(s) -1.06 1.43 0.04; Pt(s) 1.68 0.15 0.12; Pt(s) -3.31 -0.36 0.19; Pt(s) -3.00 -3.30 0.05"}}, "run_times": ["a search for a fragment's poses with the learned potential PET-MAD (85 atoms): 866 s on 16 vCPUs (Intel Xeon).", "a search for a step's saddles with the learned potential PET-MAD (85 atoms): 869 s on 16 vCPUs (Intel Xeon).", "rev-vdW-DF2 search for a saddle and its ends in our DFT code, with the learned potential PET-MAD choosing the steps (85 atoms): 982 s on 16 vCPUs (AMD EPYC).", "rev-vdW-DF2 relaxation of a slab in our DFT code (76 atoms): 85 s on 16 vCPUs (Intel Xeon).", "rev-vdW-DF2 single point on a slab in our DFT code, with a search for lower electronic states, 3 runs (76 to 85 atoms): 26 to 1,386 s each on 16 vCPUs (AMD EPYC, Intel Xeon).", "r²SCAN+rVV10 single point on a slab in our DFT code, with a search for lower electronic states, 2 runs (76 to 85 atoms): 201 to 261 s each on 16 vCPUs (AMD EPYC).", "optB88-vdW single point on a slab in our DFT code, with a search for lower electronic states, 2 runs (76 to 85 atoms): 84 to 106 s each on 16 vCPUs (AMD EPYC).", "RPBE single point on a slab in our DFT code, with a search for lower electronic states, 2 runs (76 to 85 atoms): 80 to 88 s each on 16 vCPUs (AMD EPYC, Intel Xeon).", "searches for saddles and their ends with a learned potential, and not DFT (85 atoms): 21 s on one shared H100.", "rev-vdW-DF2 force constants of an adsorbate by finite differences in our DFT code, 2 runs (85 atoms): 583 to 1,312 s each on 16 vCPUs (AMD EPYC, Intel Xeon)."]}